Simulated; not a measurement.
{"property": "capture of carriers at a defect's level", "host": "β-Ga₂O₃", "formula": "Ga2O3", "space_group": "C2/m", "defect": "N on a site of O next to an interstitial H", "symbol": "N_O–H_i", "level": "(+2/+1)", "lies_on": "site 3 of O's 3 kinds (3 Ga at a mean 1.87 Å in the crystal)", "series": ["Capture at the levels of N_O–H_i in β-Ga₂O₃", "Capture at the (+2/+1) level of N_O in β-Ga₂O₃, alone and with a neighbouring defect", "Capture at the (+2/+1) level of H_i in β-Ga₂O₃, alone and with a neighbouring defect"], "method": "Every value is calculated by DFT, and not measured, in our plane-wave PAW DFT code. Each is under its method's name: the screened hybrid HSE06; DD-r²SCAN, which is r²SCAN with a share of 1/ε∞ = 0.265 of unscreened exact exchange; the middle-range hybrid HISS; or plain r²SCAN, whose gap is too narrow. The cell has 170 sites, on r²SCAN's lattice, with one mean-value k-point and smooth cutoffs centred on 510 eV (HSE06 and HISS) and 540 eV (DD-r²SCAN and r²SCAN). Each charge's start came from a search of many sites, shapes and spins in r²SCAN and HSE06, on an earlier build. HSE06 relaxed those starts. To find two states that a downhill path joins, one charge's structure is then given the other charge and relaxed. Each method relaxed both states at those spins, and followed each along the line through the minima, with closed shells kept unpolarised. Lower electronic states were searched for at both minima's structures, and not at the other points. The points take a looser SCF tolerance than the default, which moved a test's energy by under 0.2 meV. Where the carrier leaves its orbital on the defect, the difference of the two curves is extended as a straight line. Levels have Kumagai and Oba's correction (Phys. Rev. B 89, 195205), and count from that method's own band edges. The ions beyond the cell are added, as a second vibration that a point charge displaces, to the relaxation energies, Huang–Rhys factors, light, barriers and cross-sections. Cross-sections follow Alkauskas, Yan and Van de Walle (Phys. Rev. B 90, 075202), on each method's anharmonic curves. All take HSE06's electron–phonon coupling with the bands within 26 meV of the edge, uncorrected for the cell's charge, and a point charge's Sommerfeld factor at HSE06's harmonic mean mass. That analysis is by our own code. There is no spin–orbit coupling, dispersion term, vibrational entropy or narrowing of the gap by vibrations.", "lab_check": {"result": "This kind missed most of the marks that were set before it was compared with measurements. Only its levels passed. The figures are HSE06's, mostly for Si, Ge and GaN, and no gate oxide or silicon nitride was checked.", "levels": "Passed in HSE06 and DD-r²SCAN, and missed in the other two. 55 of 57 were found, and missed by 0.13 eV on average (10% of the gap), and by up to 0.67. DD-r²SCAN's missed by 0.13, HISS's by 0.18 and r²SCAN's by 0.28. Differences within a host missed by 0.14 eV, which is 90% of their mean size, though those over 0.2 eV had the right sign in 93% of pairs. The only three in oxides (Ga₂O₃ and ZnO) were all about 0.4 eV too shallow (34 to 71% of their depth). HSE06's gaps of GaN and AlN are 8% too narrow, and the other hybrids' 5 to 16% too wide. Oxides' gaps may be further off.", "relaxation_energies": "Missed. 20 were too large by 0.17 eV on average (53% of the measured mean), as an offset and not a factor, and the other hybrids' were larger still. In GaN about 0.07 eV of that comes from how the measured ones are defined. Changes within a host were good to 28%, and those over 0.1 eV had the right sign in 96% of pairs. Ten phonon energies were 37% too low, largely as they leave out the ions beyond the cell.", "light": "Missed. All 16 energies were too low, by 0.45 eV on average (17%; DD-r²SCAN's missed by 12% and HISS's by 11%) and by up to 1.3 in ZnO, though changes over 0.2 eV within a host all had the right sign. Ten widths in GaN were within 11% on average, but their order was unreliable.", "cross_sections": "Missed badly. 30 of 44 got a value. The 16 that release under three times their relaxation energy were off by a median factor of 10, and by up to 10⁵. The other 14 were off by a median factor of about 6,000, and by up to 10¹⁰ or more, nearly all too low, as were all 7 at attractive centres.", "barriers": "Missed. The cross-sections' own had a value for only 11, which missed by 0.02 eV on average, or as much as their size. Of the 16 classical barriers on the curves, 8 were under 0.1 eV, and the rest were 0.12 to 2.3 eV. So a high barrier or a small cross-section here doesn't show that the real capture is slow."}, "known_error": "A random sample, of 69 levels of 25 defects, was repeated in HSE06 in a cell about twice as large, at one k-point. In gaps over 2 eV the levels moved by 0.3% of the gap on average, the relaxation energies by 1.5% of their mean and the barriers by 5% of theirs. In narrower gaps those were 1.3%, 7% and 27%, the last mostly in a few cases. Cross-sections typically moved under twofold, but at worst by over 10⁵ (in Ge). By the later, fuller set of those repeats, about one in nine distances between the minima, and one in seven Huang–Rhys factors, moved by 10% or more. Searching 26 crossings in all coordinates changed their barriers by about 20% of their mean, and lowered 5 by over 0.1 eV. In a small cell, VASP's HSE06 repeated 172 sums of the two relaxation energies to 0.3% of their mean in the wider gaps, and to 0.5% in the narrower. In one more it ended in another electronic state, and was 55% higher. A barrier that rests on an extended curve is rough. Searching 61 defects again, with three times the random moves, found a lower state at 7 of their 183 stable charges (4%).", "definitions": "Q is the mass-weighted distance along the straight line from the higher charge's minimum (x = 0) to the lower's (x = 1). A charge's relaxation energy is its energy at the other's structure above its own minimum. Its phonon energy is from the cell's curvature along Q about that minimum, and its Huang–Rhys factor counts the phonons in its relaxation. A barrier on the curves is the least classical energy at which the two states meet, with the carrier at its band's edge. Tunnelling or a crossing off the line can make a real activation energy far lower, and a repulsive centre's field adds to it. Marcus's is (released − λ)²/4λ, for the mean relaxation energy λ, where the two are within twofold. A capture is inverted if it releases more than the final charge's relaxation energy. Light's energies are vertical ones, between the level and that band's edge. They're given where they lie in the gap and both charges keep the carrier on the defect, and don't show that it glows. A width is at half height, for a Gaussian. It takes one vibration along the line for all those in the cell, and so is narrower than they would give wherever soft and stiff ones both take part. A cross-section is for direct capture by many phonons alone, into one final structure, and is the coefficient over √(3kT/m), with the density-of-states mass. It leaves out capture through excited or hydrogen-like states, other vibrations, Auger capture and light, so a real one can be far larger. The carrier is taken to be in its band, though many oxides trap holes by themselves. A host's atom between the sites, with an empty site beside it, has sometimes just swung aside by about 1 Å, with its bonds whole. A small v is a vacancy.", "notes_with_values_in_HSE06_unless_they_name_another_method": ["In this host HSE06 traps a hole with no defect, about 0.24 eV from its band's edge. So a defect binds one only by as much as its level is deeper than that.", "Some of these results are doubtful; see the notes after them."], "band_gap_eV": {"HSE06": 4.21, "DD-r²SCAN": 5.54, "HISS": 5.39, "r²SCAN": 3.02}, "level_above_valence_band_eV": {"HSE06": 1.38, "DD-r²SCAN": 1.78, "HISS": 1.87, "r²SCAN": 0.32}, "distance_between_the_minima_u½Å": {"HSE06": 4.19, "DD-r²SCAN": 4.21, "HISS": 4.31, "r²SCAN": 4.01}, "longest_move_of_an_atom_Å": {"HSE06": 0.58, "DD-r²SCAN": 0.58, "HISS": 0.59, "r²SCAN": 0.56}, "part_of_each_relaxation_energy_from_ions_beyond_the_cell_eV": 0.3, "states": [{"charge": 2, "net_spin_μB": 0, "structure_in_HSE06": "One H lies between the sites, with 1 O at 0.97 Å. One N lies 0.61 Å from a 3-fold site of O, with 1 O at 1.51 Å and 3 Ga at 1.95 to 2.05 Å. Those two atoms are 3.30 Å apart.", "relaxation_is_a_rough_one_from_an_extended_curve_in": "r²SCAN", "relaxation_energy_eV": {"HSE06": 2.32, "DD-r²SCAN": 2.43, "HISS": 2.72, "r²SCAN": 1.58}, "phonon_energy_meV": {"HSE06": 82, "DD-r²SCAN": 81, "HISS": 87, "r²SCAN": 72}, "Huang_Rhys_factor": {"HSE06": 28.0, "DD-r²SCAN": 30.0, "HISS": 32.0, "r²SCAN": 22.0}}, {"charge": 1, "net_spin_μB": 1, "structure_in_HSE06": "One H lies between the sites, with 1 O at 0.97 Å. One N lies on a 3-fold site of O, with 3 Ga at 1.88 to 1.95 Å. Those two atoms are 3.13 Å apart.", "relaxation_is_a_rough_one_from_an_extended_curve_in": "HSE06, DD-r²SCAN, HISS and r²SCAN", "relaxation_energy_eV": {"HSE06": 4.04, "DD-r²SCAN": 4.41, "HISS": 4.71, "r²SCAN": 3.61}, "phonon_energy_meV": {"HSE06": 34, "DD-r²SCAN": 36, "HISS": 36, "r²SCAN": 34}, "Huang_Rhys_factor": {"HSE06": 110.0, "DD-r²SCAN": 120.0, "HISS": 130.0, "r²SCAN": 100.0}}], "electron_capture": {"reaction": "N_O–H_i(+2) + e⁻ → N_O–H_i(+1)", "centre": "attractive", "energy_released_eV": {"HSE06": 2.82, "DD-r²SCAN": 3.76, "HISS": 3.52, "r²SCAN": 2.71}, "barrier_rests_on_an_extended_curve_in": "HSE06, DD-r²SCAN, HISS and r²SCAN", "barrier_on_the_curves_eV": {"HSE06": 0.14, "DD-r²SCAN": 0.04, "HISS": "0.0 to 0.1, by where the extension begins", "r²SCAN": 0.08}, "Marcus's_barrier_eV": {"HSE06": 0.01, "DD-r²SCAN": 0.01, "HISS": 0.0}, "no_cross_section": "No usable electron–phonon coupling was obtained."}, "hole_capture": {"reaction": "N_O–H_i(+1) + h⁺ → N_O–H_i(+2)", "centre": "repulsive", "energy_released_eV": {"HSE06": 1.38, "DD-r²SCAN": 1.78, "HISS": 1.87, "r²SCAN": 0.32}, "barrier_on_the_curves_eV": {"HSE06": 0.27, "DD-r²SCAN": 0.14, "HISS": 0.21, "r²SCAN": 0.56}, "Marcus's_barrier_eV": {"HSE06": 0.25, "DD-r²SCAN": 0.2, "HISS": 0.23}, "no_cross_section": "No usable electron–phonon coupling was obtained."}, "agreement_between_methods": {"the_level_lies": {"in the gap's lower half": "HSE06, DD-r²SCAN, HISS and r²SCAN"}, "the_lower_barrier_on_the_curves_is": {"the electron's": "HSE06, DD-r²SCAN and r²SCAN"}, "the_electron's_capture_is": {"not inverted": "HSE06, DD-r²SCAN, HISS and r²SCAN"}, "the_hole's_capture_is": {"not inverted": "HSE06, DD-r²SCAN, HISS and r²SCAN"}, "range_of_λ_among_the_hybrids_as_percent_of_its_mean": 16}, "atoms_in_HSE06": {"orbital_that_takes_the_carrier": "By Löwdin's projections at x = 0.4 and one k-point, which can make like atoms differ, it has 57% on N1 (mostly p) and 26% on O2 (mostly p), and 1% on the half of the atoms that is furthest from the defect.", "bonds_and_near_distances_that_change_most_Å_from_+2_to_+1": ["O2–N1 1.510 → 2.659", "Ga7–O2 2.250 → 1.948", "Ga6–O2 2.030 → 1.849", "Ga5–O2 2.030 → 1.851", "Ga7–O5 1.950 → 2.043", "Ga3–N1 2.047 → 1.955"], "columns": "atom | place at x = 0, in Å from the defect's middle | move to x = 1, in Å | moments at x = 0 and 1, in μB | Bader charges likewise", "nearest_atoms": ["N1 | 1.42 -0.01 0.84 | 0.10 0.00 -0.57 | 0.00 0.77 | -0.91 -1.17", "H1 | -1.42 0.01 -0.84 | 0.01 -0.02 -0.01 | 0.00 0.00 | 0.60 0.60", "O1 | -2.38 -0.01 -0.72 | 0.01 0.00 0.00 | 0.00 0.00 | -1.29 -1.29", "O2 | 1.09 -0.01 2.32 | -0.17 0.00 0.55 | 0.00 0.05 | -0.94 -1.32", "Ga1 | 0.53 1.53 0.05 | -0.01 0.02 -0.08 | 0.00 0.03 | 1.90 1.90", "Ga2 | 0.53 -1.56 0.04 | -0.01 -0.02 -0.07 | 0.00 0.03 | 1.90 1.90", "Ga3 | 3.45 -0.01 0.61 | -0.01 0.00 -0.04 | 0.00 0.02 | 2.01 2.00", "O3 | 0.05 1.44 -1.73 | -0.07 0.04 -0.08 | 0.00 0.01 | -1.34 -1.35", "O4 | 0.06 -1.48 -1.74 | -0.07 -0.03 -0.07 | 0.00 0.01 | -1.34 -1.35", "Ga4 | -2.97 -0.02 -2.56 | 0.01 0.00 0.00 | 0.00 0.00 | 1.98 1.98", "Ga5 | 1.97 -1.61 3.22 | -0.07 0.07 0.04 | 0.00 0.00 | 1.96 1.98", "Ga6 | 1.97 1.58 3.23 | -0.07 -0.07 0.03 | 0.00 0.00 | 1.96 1.98", "Ga7 | -1.14 -0.01 2.58 | 0.14 0.00 0.06 | 0.00 0.00 | 2.03 2.05", "O5 | -2.98 -0.01 1.92 | 0.06 0.00 0.00 | 0.00 0.00 | -1.35 -1.34"]}, "curves_in_HSE06": {"columns": "x | Q in u½Å | the cell's energy in eV above its own minimum, of N_O–H_i(+2) | of N_O–H_i(+1). Brackets mark a point that the curve leaves out, as one charge's electrons are changing their state there or before it, and a dash one that wasn't obtained.", "points": ["-0.32 | -1.34 | 2.680 | (5.560)", "-0.26 | -1.08 | 1.455 | (4.335)", "-0.18 | -0.77 | 0.615 | (3.494)", "-0.15 | -0.63 | 0.377 | (3.256)", "0.00 | 0.00 | 0.000 | (2.856)", "0.20 | 0.84 | 0.308 | 2.182", "0.40 | 1.68 | 0.842 | 1.061", "0.60 | 2.51 | 1.334 | 0.424", "0.80 | 3.35 | 1.718 | 0.100", "1.00 | 4.19 | 2.021 | 0.000", "1.23 | 5.17 | 2.362 | 0.128", "1.51 | 6.33 | (2.862) | 0.590", "1.79 | 7.51 | (3.572) | 1.396", "2.09 | 8.76 | (4.563) | 2.609"]}, "repeats": {"HSE06_in_80_sites_at_one_k_point": {"note": "A relaxation energy is a rough one, from an extended curve.", "level_above_valence_band_eV": 1.39, "distance_u½Å": 4.09, "relaxation_energies_eV": [2.34, 4.08], "barriers_eV": {"electron": "0.0 to 0.1, by where the extension begins", "hole": 0.26}}, "HSE06_in_340_sites_at_one_k_point": {"note": "A relaxation energy is a rough one, from an extended curve.", "level_above_valence_band_eV": 1.42, "distance_u½Å": 4.29, "relaxation_energies_eV": [2.3, 4.09], "barriers_eV": {"electron": "0.0 to 0.1, by where the extension begins", "hole": 0.25}}}, "host_crystal": {"primitive_cell_Å": ["0.0000 3.0398 0.0000", "-1.3888 0.0000 5.6410", "6.1283 -1.5199 0.0022"], "supercell_matrix": [[-2, -2, -1], [-4, 1, 0], [1, -1, -2]], "nearest_image_Å": 12.6, "means_over_directions_in_r²SCAN": {"optical_permittivity": 3.78, "static_permittivity": 11.0, "mean_longitudinal_optical_phonon_meV": 80}, "masses_of_one_band_and_valley_in_HSE06": {"electron": {"density_of_states": 0.27, "harmonic_mean": 0.27}, "hole": {"density_of_states": 3.7, "harmonic_mean": 3.6}}}, "notes_on_the_results": {"notes_with_values_in_HSE06_unless_they_name_another_method": ["At the other charge's structure N_O–H_i(+2) has a lower electronic state than the one whose values are given: by 0.27 eV in HSE06 (net spin 2 μB), 0.40 eV in DD-r²SCAN (net spin 2 μB) and 0.33 eV in HISS (net spin 2 μB).", "This N_O–H_i(+1) lies 0.03 eV above the lowest that was found at that charge. The level between the two charges' lowest states is at 1.36 eV from the valence band's edge.", "N_O–H_i(+1) is never the lowest charge (a negative U), by at least 0.18 eV: +2 and 0 are equal at 1.17 eV from the valence band's edge.", "In the search for starts this pair at +2 lay above its separated parts at every Fermi level, so there it isn't bound, and would last only while they can't move."]}, "run_times": ["HSE06 relaxation and search for lower electronic states in our DFT code, 3 runs (171 atoms): 23 to 51 s each on one H100.", "HSE06 in our DFT code: both charges' relaxations, the points of both curves, and the searches for lower electronic states, 3 runs (81 to 341 atoms): 111 to 669 s each on one H100.", "HSE06 relaxation of the perfect supercell, and band edges in the primitive cell, in our DFT code, 3 runs (80 to 340 atoms): 13 to 27 s each on one H200.", "DD-r²SCAN in our DFT code: both charges' relaxations, the points of both curves, and the searches for lower electronic states (171 atoms): 420 s on one H100.", "DD-r²SCAN relaxation of the perfect supercell, and band edges in the primitive cell, in our DFT code (170 atoms): 17 s on one H200.", "HISS in our DFT code: both charges' relaxations, the points of both curves, and the searches for lower electronic states (171 atoms): 402 s on one H100.", "HISS relaxation of the perfect supercell, and band edges in the primitive cell, in our DFT code (170 atoms): 51 s on one H200.", "r²SCAN in our DFT code: both charges' relaxations, the points of both curves, and the searches for lower electronic states (171 atoms): 1,199 s on 32 vCPUs (Intel Xeon).", "r²SCAN relaxation of the perfect supercell, and band edges in the primitive cell, in our DFT code (170 atoms): 20 s on 32 vCPUs (AMD EPYC)."]}